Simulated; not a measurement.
{"formula": "Zn2SnGeAs4", "space_group": "I-4", "property": "infrared spectrum", "method": {"name": "r²SCAN, from the harmonic vibrations at Γ and the Born charges", "program": "dft", "known_error": "In our tests of r²SCAN on 200 measured infrared and Raman lines of 41 crystals, half of the frequencies were within 1.6% and nine in ten within 7%, soft ones worst, but no intensity was compared with a measurement."}, "notes": ["By symmetry, the optical modes are 3A, seen in Raman spectra alone; and 6B + 6E, seen in both Raman and infrared spectra.", "The lines are at their harmonic, transverse frequencies. Stability away from Γ wasn't calculated. Intensities are areas, averaged over directions and for a mole of the formula as it's written. A relative one has the largest as 100, and is null where symmetry forbids the line. Brackets give the direction of the field that is absorbed. Only the main shares of the kinetic energy are given. A line with no motion named may still stretch bonds.", "The values leave out spin–orbit coupling."], "caution": "The crystal's structure or ground state is in some doubt; see the notes after the results.", "structure": {"cell": {"a": 5.767, "c": 11.492}, "sites": [["Zn", "2a", 0, 0, 0], ["Zn", "2c", 0, 0.5, 0.25], ["Sn", "2b", 0, 0, 0.5], ["Ge", "2d", 0, 0.5, 0.75], ["As", "8g", 0.236, 0.2392, 0.8698]], "relaxed_in": "r²SCAN", "starting_structure": "a calculated one from the Open Quantum Materials Database"}, "values": {"infrared_active_lines": 12, "strongest_line_cm-1": 257, "its_intensity_km_per_mol": 461, "total_intensity_km_per_mol": 1218, "highest_polar_longitudinal_frequency_cm-1": 268, "lines": [{"frequency_cm-1": 70, "symmetry": "E (⊥ c)", "relative_intensity": 0, "raman_active": true, "kinetic_energy": "As 40%, Zn 37%, Sn 16%"}, {"frequency_cm-1": 87, "symmetry": "B (∥ c)", "relative_intensity": 0, "raman_active": true, "kinetic_energy": "Zn 35%, Sn 34%, As 30%"}, {"frequency_cm-1": 97, "symmetry": "B (∥ c)", "relative_intensity": 0, "raman_active": true, "kinetic_energy": "Zn 46%, As 31%, Ge 22%"}, {"frequency_cm-1": 100, "symmetry": "E (⊥ c)", "relative_intensity": 0, "raman_active": true, "kinetic_energy": "As 40%, Zn 26%, Sn 19%"}, {"frequency_cm-1": 175, "symmetry": "E (⊥ c)", "relative_intensity": 13, "raman_active": true, "kinetic_energy": "Zn 67%", "motion": "stretches Zn–As"}, {"frequency_cm-1": 187, "symmetry": "A", "relative_intensity": null, "raman_active": true, "kinetic_energy": "As 100%"}, {"frequency_cm-1": 190, "symmetry": "A", "relative_intensity": null, "raman_active": true, "kinetic_energy": "As 100%"}, {"frequency_cm-1": 205, "symmetry": "B (∥ c)", "relative_intensity": 3, "raman_active": true, "kinetic_energy": "Zn 46%, Sn 28%, Ge 16%"}, {"frequency_cm-1": 208, "symmetry": "A", "relative_intensity": null, "raman_active": true, "kinetic_energy": "As 100%"}, {"frequency_cm-1": 223, "symmetry": "E (⊥ c)", "relative_intensity": 10, "raman_active": true, "kinetic_energy": "As 60%, Zn 33%", "motion": "stretches Zn–As"}, {"frequency_cm-1": 230, "symmetry": "B (∥ c)", "relative_intensity": 39, "raman_active": true, "kinetic_energy": "As 64%, Zn 27%", "motion": "stretches Zn–As"}, {"frequency_cm-1": 233, "symmetry": "E (⊥ c)", "relative_intensity": 53, "raman_active": true, "kinetic_energy": "As 62%, Sn 24%"}, {"frequency_cm-1": 246, "symmetry": "B (∥ c)", "relative_intensity": 0, "raman_active": true, "kinetic_energy": "As 69%, Zn 19%", "motion": "stretches Zn–As"}, {"frequency_cm-1": 257, "symmetry": "B (∥ c)", "relative_intensity": 46, "raman_active": true, "kinetic_energy": "As 49%, Ge 45%", "motion": "stretches Ge–As"}, {"frequency_cm-1": 257, "symmetry": "E (⊥ c)", "relative_intensity": 100, "raman_active": true, "kinetic_energy": "Ge 51%, As 45%", "motion": "stretches Ge–As"}]}, "ground_state": {"method": "r²SCAN", "program": "dft", "energy_above_hull_meV_per_atom": 6, "magnetic_order": "none"}, "notes_on_the_results": {"notes": ["The Born charges, as means over directions and each element's atoms, are 1.85 for Zn, 2.30 for Sn, 1.94 for Ge and −1.98 for As.", "The remaining notes are on the crystal's structure and ground state.", "In r²SCAN, a gap as narrow as this crystal's is often half the real one, or less."]}, "run_times": {"this_property": ["r²SCAN DFPT Γ-point phonons, permittivity and Born charges with their ground state (8 atoms, 200 k-points, 7,488-point non-uniform k-mesh for the field's response in a reduced basis): 31 min on 32 vCPUs (AMD EPYC).", "r²SCAN DFPT permittivity and Born charges with their ground state (8 atoms, 800 k-points): 99 min on 32 vCPUs (Intel Xeon).", "Together these used 70 vCPU-hours."]}}